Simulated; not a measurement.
{"formula": "NH4NiPO4·H2O", "space_group": "Pmn2_1", "property": "band gap", "method": {"name": "HSE06, without phonons or spin–orbit coupling", "program": "dft", "known_error": "In our tests on 44 magnetic insulators of 3d metals, HSE06 missed the measured gap, mostly an edge of absorption, by 0.7 eV on average, and was usually too wide."}, "notes": ["Whether the gap is direct is judged in the zone of the magnetic cell, which is twice as large as the crystal's primitive cell and folds its bands.", "Excitations within a partly filled d shell can absorb light far below this gap.", "The remaining notes are on the crystal's structure and ground state.", "r²SCAN+U+rVV10 can choose the wrong magnetic order, or give one to a crystal that really has none."], "values": {"band_gap_eV": 5.65, "gap_type": "indirect, but nearly direct", "least_direct_gap_eV": 5.66, "sizes_of_the_largest_moments_within_atomic_spheres_μB": {"Ni": 1.73}}, "structure": {"cell": {"a": 5.536, "b": 8.746, "c": 4.696}, "sites": [["N", "2a", 0, 0.0282, 0], ["H", "2a", 0, 0.9563, 0.1771], ["H", "2a", 0, 0.9626, 0.8138], ["H", "4b", 0.1402, 0.3115, 0.5565], ["H", "4b", 0.1532, 0.0946, 0.0053], ["Ni", "2a", 0, 0.4803, 0.1411], ["P", "2a", 0, 0.6911, 0.5668], ["O", "2a", 0, 0.2971, 0.4328], ["O", "2a", 0, 0.6671, 0.8869], ["O", "2a", 0, 0.8637, 0.5033], ["O", "4b", 0.2218, 0.6139, 0.4192]], "relaxed_in": "r²SCAN+U+rVV10 (U = 2.4 eV on Ni)", "starting_structure": "a calculated one from the Materials Project"}, "ground_state": {"method": "r²SCAN+U+rVV10", "program": "dft", "energy_above_hull_meV_per_atom": 0, "band_gap_eV": 4.39, "magnetic_order": "antiferromagnetic"}, "run_times": {"this_property": ["HSE06 single point with band energies (56 atoms, 12 k-points, bands at 8 k-points, spin-polarised): 4.0 min on 16 vCPUs (AMD EPYC)."]}}